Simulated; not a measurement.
{"formula": "Zn(OH)2", "space_group": "P2_12_12_1", "property": "Pockels effect", "method": {"name": "r²SCAN perturbation theory for χ⁽²⁾, the Raman tensors, the Born charges and the vibrations at Γ, in a clamped cell at 0 K and at low optical frequency", "program": "The DFT code, with our own scripts for combining those by Veithen, Gonze and Ghosez's formula", "known_error": "In our tests on ten bulk crystals with gaps over 1.5 eV in r²SCAN, a main entry was typically 16% from the measured one and 0.6 to 1.3 times it, but three or four times off against films of AlN and GaN, and other entries were rougher."}, "notes": ["r is in Voigt's notation, with x, y and z along a, b and c. Symmetry gives the entries that aren't listed, and all change sign in the inverted crystal.", "Each largest value is over all polarisations of the light and directions of the field. The field's sense, which isn't given, is the one that makes r positive, and its parts' signs follow that.", "A field E changes the refractive index n by −n³rE/2.", "The groups that contain hydrogen are held in one orientation here. In a real crystal such groups often turn or are disordered, which can average their share of the effect away.", "r²SCAN can make the gap of an oxide of Zn far too narrow and the electrons' response too large, as in our tests it made ZnO's d₃₃ three times what Zu et al. (arXiv:2304.14532) measured.", "The remaining notes are on the crystal's structure and ground state.", "The gap in r²SCAN is typically 20 to 30% too narrow, by our tests."], "values": {"largest_r_pm_per_V": 0.66, "largest_n3r_pm_per_V": 2.77, "largest_n3r_over_the_permittivity_along_the_field_pm_per_V": 0.54, "of_the_largest_r": {"light_polarised": "at θ = 62° from z and φ = 43° from x", "field": "at θ = 41° from z and φ = 51° from x", "electrons_part_pm_per_V": -0.12, "ions_part_pm_per_V": 0.78, "clamped_permittivity_along_the_field": 5.14, "vibrations_that_give_most": [{"frequency_cm-1": 223, "part_pm_per_V": 0.27, "kinetic_energy": "63% on O and 32% on Zn"}, {"frequency_cm-1": 192, "part_pm_per_V": 0.14, "kinetic_energy": "79% on O and 17% on Zn"}]}, "of_the_largest_n3r_over_the_permittivity": {"light_polarised": "at θ = 59° from z and φ = 40° from x", "field": "at θ = 50° from z and φ = 63° from x", "refractive_index": 1.61, "r_pm_per_V": 0.65, "electrons_part_pm_per_V": -0.12, "ions_part_pm_per_V": 0.77, "clamped_permittivity_along_the_field": 5.02, "vibrations_that_give_most": [{"frequency_cm-1": 192, "part_pm_per_V": 0.21, "kinetic_energy": "79% on O and 17% on Zn"}, {"frequency_cm-1": 223, "part_pm_per_V": 0.21, "kinetic_energy": "63% on O and 32% on Zn"}]}, "r_pm_per_V": {"r63": 0.64, "r52": 0.57, "r41": 0.48}, "electrons_parts_pm_per_V": {"r63": -0.11, "r52": -0.11, "r41": -0.11}, "ions_parts_pm_per_V": {"r63": 0.74, "r52": 0.67, "r41": 0.59}, "refractive_indices_for_light_polarised": {"along a": 1.611, "along b": 1.609, "along c": 1.61}}, "measured": ["Measured: refractive index 1.5796 (at 589 nm, greatest principal value).", "Measured: refractive index 1.578 (wülfingite, at 589 nm, middle principal value).", "Measured: refractive index 1.572 (wülfingite, at 589 nm, least principal value)."], "structure": {"cell": {"a": 4.921, "b": 5.236, "c": 8.063}, "sites": [["Zn", "4a", 0.0617, 0.1561, 0.1268], ["O", "4a", 0.1349, 0.6107, 0.5821], ["O", "4a", 0.1872, 0.836, 0.2201], ["H", "4a", 0.143, 0.1376, 0.7827], ["H", "4a", 0.1953, 0.4366, 0.6086]], "relaxed_in": "r²SCAN", "starting_structure": "a calculated one from the Materials Project"}, "ground_state": {"method": "r²SCAN", "program": "dft", "energy_above_hull_meV_per_atom": 1, "magnetic_order": "none"}, "notes_on_the_results": {"notes": ["The electrons' response keeps r²SCAN's own gap, which is about 3.5 eV on its k-mesh, though a mesh can miss the band edges. The cell is clamped, as above its acoustic resonances, so the part that a piezoelectric strain adds is left out.", "The product n³r is largest for about the same light and field as r."]}, "run_times": {"this_property": ["r²SCAN DFPT Raman tensors and χ⁽²⁾ with their ground state (20 atoms, 24 k-points, 75-point k-mesh for the density and further k-points of its own for the field's response): 2.2 min on 16 vCPUs (Intel Xeon).", "r²SCAN DFPT Γ-point phonons, permittivity and Born charges with their ground state (20 atoms, 48 k-points, further k-points of its own for the field's response): 26 s on 16 vCPUs (AMD EPYC).", "Together these used 42 vCPU-minutes."]}}